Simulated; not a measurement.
{"formula": "SrCoGe3", "space_group": "I4mm", "property": "electric field gradients and quadrupole couplings", "method": {"name": "r²SCAN", "program": "dft", "known_error": "In our tests on 74 crystals, 83 quadrupole couplings of various elements lay typically 10% from the measured ones, and within 25% four times in five, though small ones can be far off."}, "notes": ["The gradients are for atoms at rest. Vzz is the tensor's principal value of largest size. A coupling is the size of eQVzz/h, for the isotope's tabulated quadrupole moment Q (Stone, IAEA, INDC(NDS)-0833, 2021). A site's number counts its element's sites in the structure's order.", "The remaining notes are on the crystal's structure and ground state.", "r²SCAN puts the magnetic metals Cr, Fe and Co too low in energy beside many of their compounds, so one that has been made can seem unstable, most of all where that element is among its competing phases."], "caution": "Some of these results are doubtful; see the notes after them.", "values": {"sites": {"Sr": {"Vzz_1e21_V_per_m2": 1.2, "asymmetry": 0.0, "isotope": "87Sr", "quadrupole_coupling_size_MHz": 8.87, "highest_NQR_line_MHz": 1.48}, "Co": {"Vzz_1e21_V_per_m2": -0.62, "asymmetry": 0.0, "Vzz_axis": "along c (towards a neighbouring Ge)", "isotope": "59Co", "quadrupole_coupling_size_MHz": 6.26, "highest_NQR_line_MHz": 1.34}, "Ge1": {"Vzz_1e21_V_per_m2": -8.65, "asymmetry": 0.0, "isotope": "73Ge", "quadrupole_coupling_size_MHz": 41.0, "highest_NQR_line_MHz": 6.83}, "Ge2": {"Vzz_1e21_V_per_m2": 17.0, "asymmetry": 0.21, "isotope": "73Ge", "quadrupole_coupling_size_MHz": 80.8, "highest_NQR_line_MHz": 13.4}}}, "structure": {"cell": {"a": 4.353, "c": 9.904}, "sites": [["Sr", "2a", 0, 0, 0], ["Co", "2a", 0, 0, 0.3445], ["Ge", "2a", 0, 0, 0.5761], ["Ge", "4b", 0, 0.5, 0.2501]], "relaxed_in": "r²SCAN", "starting_structure": "a calculated one, made by putting other elements into a structure from the Materials Project or the Crystallography Open Database and relaxing it with the learned potential PET-OMat"}, "ground_state": {"method": "r²SCAN", "program": "dft", "energy_above_hull_meV_per_atom": 36, "magnetic_order": "none"}, "notes_on_the_results": {"notes": ["By Löwdin's projections, Co's d orbitals hold 8.02 electrons, and dxy + dx²−y² − (dxz + dyz)/2 − dz² is −0.05, with z along the axis of Vzz. These counts move charge from anions to cations, so they compare only between sites with like neighbours, and to about 0.03 electron. A positive imbalance makes Vzz more positive, but uneven p orbitals, which aren't counted, often outweigh it.", "At Sr, Ge1 and Ge2, a coarser mesh of k-points may change the gradient by up to a quarter, or by 0.04 × 10²¹ V/m² where it is small."]}, "run_times": {"this_property": ["r²SCAN single point with electric field gradients, 2 runs (5 atoms): 20 s (2,025 k-points) and 46 s (4,500 k-points) on 4 vCPUs (AMD EPYC).", "r²SCAN single point (5 atoms, 972 k-points): 16 s on 4 vCPUs (AMD EPYC).", "Together these used 5.5 vCPU-minutes."]}}